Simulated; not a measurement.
{"material": "amorphous Ti₃₇Hf₃₆Al₂₇ oxide", "family": "amorphous high-κ oxides", "design": {"base": "Hf", "second": "Al", "second_percent": 27, "third": "Ti", "third_percent": 37, "fourth": null, "fourth_percent": 0, "nitrogen": 0}, "nominal_atomic_percent": {"Al": 9.42, "Hf": 12.57, "O": 65.1, "Ti": 12.91}, "method": "One cell of this glass, which learned potentials quenched from the melt and DFT then relaxed. One cell's values scatter about the glass's. Springs kept the hot anions from pairing. So fast a quench leaves more disorder than a real glass has, and the composition may really crystallise or unmix. VASP then calculated the cells in r²SCAN+rVV10 at one k-point, without spin. A cell counts as relaxed if no force is over 0.15 eV/Å. A learned potential proposes how the ions follow a strain or a field, and directions in which it slides are pinned. That can leave one cell's modulus a fifth too high. The moduli are Voigt's averages, an upper bound. Neighbours are counted within 1.32 times the cation's usual distance to its three nearest anions, and their means are over the cations. The mean bond length averages each kind of bond's median. The formation energy is from the elements' crystals and molecules, whose runs had their own cutoff and k-meshes, with no correction. The electrons' responses are plain r²SCAN's. The spectrum is of independent electrons on a finer mesh, with the empty bands raised by HSE06's shift. Tauc's line is fitted where α is 30,000 to 200,000 per cm, and no gap is given where it ends well below the cells' lowest transitions. The index is at 633 nm, from ε∞ in a finite field, with that spectrum's dispersion.", "check_against_measurements": {"summary": "Against measurements on dense films and bulk glasses of oxides and oxynitrides, this method's mean error, and its root-mean-square error in a change, were: density 1% low and 5% (45 cases); Young's modulus 18% low and 21% (29 cases); index 1% high and 3% (34 cases); dielectric constant κ 3% low and 37% (76 cases); Tauc gap 13% low and 23% (31 cases, and 1 with no value). Over amorphous materials of all sorts, they were 1% high and 2% for 50 bond lengths, and 1% high and 13% for 53 coordination numbers. No formation energy or thermal conductivity was compared.", "properties": {"density": {"bar": "met", "least_change_taken_as_resolved": "12%"}, "Young's modulus": {"bar": "missed, with an error in a change of 21% (23% among films), against a bar of 11% and 64% for predicting no change", "least_change_taken_as_resolved": "26%"}, "refractive index": {"bar": "missed, with an error in a change of 4.1% among films, against a bar of 3.5% and 19% for predicting no change", "least_change_taken_as_resolved": "7%"}, "dielectric constant κ": {"bar": "missed, with an error in a change of 37% (45% among films), against a bar of 15% and 90% for predicting no change", "least_change_taken_as_resolved": "57%"}, "Tauc gap": {"bar": "missed, with an error in a change of 23%, against a bar of 9% and 39% for predicting no change", "least_change_taken_as_resolved": "26%"}, "mean bond length": {"bar": "missed, with an error in a change of 2.7% among films, against a bar of 2% and 22% for predicting no change", "least_change_taken_as_resolved": "4%"}, "mean coordination number": {"bar": "missed, with an error in a change of 13% (15% among films), against a bar of 10% and 69% for predicting no change", "least_change_taken_as_resolved": "17%"}}}, "atoms_in_the_cell": {"Al": 10, "Hf": 13, "O": 67, "Ti": 13}, "density_g_per_cm3": 6.019, "youngs_modulus_gpa": 126.711, "mean_coordination": 5.722, "mean_bond_length_angstrom": 1.988, "formation_energy_ev_per_atom": -3.432, "bulk_modulus_gpa": 117.518, "shear_modulus_gpa": 47.986, "failures": [], "structure_from_the_learned_potential": {"cubic_cell_side_angstrom": 10.615, "positions_angstrom": {"Al": [[6.911, 10.41, 9.834], [2.924, 6.125, 4.226], [0.189, 9.937, 6.317], [10.607, 10.389, 2.721], [6.492, 5.975, 9.743], [8.803, 5.237, 3.302], [7.292, 2.47, 3.175], [1.91, 2.849, 6.47], [9.9, 9.271, 0.056], [6.593, 3.205, 7.421]], "Hf": [[4.968, 0.751, 2.374], [9.219, 7.386, 8.093], [9.209, 1.006, 8.272], [2.649, 9.259, 0.788], [9.588, 3.13, 5.872], [1.556, 3.152, 3.213], [5.467, 4.779, 2.301], [5.775, 7.539, 3.957], [7.068, 3.079, 10.601], [1.01, 3.814, 9.272], [8.655, 8.224, 3.3], [8.011, 0.27, 5.159], [1.718, 0.724, 9.237]], "O": [[9.911, 7.665, 9.987], [8.215, 2.022, 1.548], [4.646, 5.488, 4.152], [8.21, 2.554, 7.286], [5.17, 6.472, 8.614], [6.812, 7.593, 10.548], [9.516, 4.911, 4.971], [7.383, 7.416, 7.328], [10.165, 7.163, 4.024], [6.685, 0.768, 3.373], [2.069, 5.159, 2.978], [7.204, 1.483, 9.324], [10.12, 5.815, 7.377], [2.585, 2.571, 9.5], [6.434, 4.981, 0.554], [3.148, 0.732, 0.463], [4.104, 9.522, 2.279], [1.749, 6.106, 5.503], [5.18, 6.806, 2.107], [9.779, 0.846, 6.154], [2.826, 7.389, 7.916], [6.688, 4.541, 6.183], [6.353, 4.068, 8.908], [10.572, 1.915, 9.942], [7.304, 8.933, 4.931], [6.168, 0.331, 6.1], [1.592, 9.651, 2.654], [10.124, 3.95, 2.573], [3.488, 7.809, 4.154], [5.989, 10.317, 0.709], [8.224, 5.936, 9.275], [9.573, 9.961, 4.119], [5.981, 9.397, 8.685], [3.074, 3.321, 5.068], [5.518, 3.052, 3.717], [4.339, 5.184, 6.639], [2.688, 5.215, 9.767], [2.86, 9.716, 9.17], [0.261, 1.48, 2.435], [4.007, 0.33, 4.431], [8.355, 2.252, 4.555], [0.217, 2.75, 7.592], [2.667, 1.336, 7.112], [3.8, 4.459, 1.221], [7.464, 6.494, 3.956], [3.172, 2.102, 2.558], [6.775, 8.67, 2.572], [2.091, 7.288, 1.145], [1.632, 9.813, 5.347], [2.062, 4.305, 7.537], [0.319, 10.442, 8.061], [5.149, 2.484, 6.645], [4.305, 9.628, 6.948], [5.396, 2.428, 1.072], [8.13, 10.06, 7.216], [8.983, 3.92, 0.031], [1.503, 3.388, 1.01], [5.398, 7.579, 5.991], [0.437, 5.383, 10.575], [4.197, 8.206, 10.493], [10.269, 8.231, 6.525], [0.766, 2.738, 5.041], [7.45, 4.188, 2.763], [8.685, 10.141, 9.767], [0.861, 10.033, 0.08], [9.546, 9.315, 1.754], [8.944, 6.427, 1.864]], "Ti": [[6.017, 6.124, 6.889], [4.272, 0.685, 6.252], [9.913, 2.671, 1.259], [3.268, 5.683, 8.083], [4.087, 8.551, 8.625], [6.41, 9.185, 6.841], [3.286, 2.624, 0.711], [9.317, 5.902, 0.179], [5.73, 8.373, 1.036], [2.795, 9.5, 4.055], [0.035, 6.466, 5.635], [4.804, 3.792, 5.276], [2.133, 5.548, 0.998]]}}, "structure_relaxed_by_dft": {"cubic_cell_side_angstrom": 10.573, "positions_angstrom": {"Al": [[6.881, 10.38, 9.815], [2.916, 6.073, 4.237], [0.012, 9.876, 6.09], [0.047, 10.339, 2.802], [6.457, 5.962, 9.671], [8.759, 5.176, 3.261], [7.241, 2.446, 3.117], [1.872, 2.828, 6.448], [9.891, 9.268, 0.079], [6.523, 3.182, 7.435]], "Hf": [[4.886, 0.762, 2.381], [9.199, 7.337, 8.046], [9.124, 0.996, 8.223], [2.715, 9.32, 0.778], [9.501, 3.145, 5.886], [1.498, 3.177, 3.234], [5.427, 4.717, 2.267], [5.759, 7.51, 3.906], [7.066, 3.105, 10.573], [0.982, 3.769, 9.282], [8.667, 8.15, 3.318], [7.906, 0.318, 5.071], [1.601, 0.684, 8.957]], "O": [[9.861, 7.661, 9.949], [8.195, 1.992, 1.52], [4.635, 5.438, 4.133], [8.161, 2.597, 7.324], [5.123, 6.499, 8.562], [6.809, 7.576, 10.46], [9.468, 4.902, 4.918], [7.358, 7.362, 7.29], [10.25, 7.129, 3.97], [6.7, 0.734, 3.346], [2.057, 5.162, 2.964], [7.129, 1.496, 9.283], [10.069, 5.728, 7.338], [2.526, 2.445, 9.52], [6.433, 5.002, 0.548], [3.471, 0.733, 0.701], [4.178, 9.41, 2.351], [1.78, 6.02, 5.554], [5.173, 6.76, 2.083], [9.65, 0.923, 6.098], [2.759, 7.434, 7.955], [6.625, 4.488, 6.155], [6.3, 4.105, 8.884], [10.471, 1.844, 9.9], [7.246, 8.907, 4.878], [6.152, 0.361, 6.1], [1.656, 9.661, 2.618], [10.079, 3.927, 2.555], [3.465, 7.741, 4.169], [6.002, 10.27, 0.736], [8.201, 5.894, 9.222], [9.627, 9.868, 4.24], [5.973, 9.387, 8.626], [3.035, 3.307, 5.067], [5.5, 2.992, 3.74], [4.285, 5.161, 6.628], [2.658, 5.18, 9.707], [3.0, 9.881, 9.182], [0.26, 1.468, 2.49], [3.989, 0.353, 4.411], [8.277, 2.313, 4.531], [0.245, 2.631, 7.61], [2.614, 1.297, 7.058], [3.762, 4.443, 1.171], [7.466, 6.458, 3.963], [3.134, 2.188, 2.602], [6.842, 8.578, 2.518], [2.129, 7.316, 1.123], [1.578, 9.798, 5.278], [2.014, 4.248, 7.545], [0.221, 10.311, 7.888], [5.078, 2.472, 6.674], [4.282, 9.569, 6.871], [5.471, 2.518, 1.185], [8.118, 9.968, 7.147], [8.996, 3.904, 0.026], [1.46, 3.351, 0.993], [5.378, 7.535, 5.945], [0.441, 5.398, 10.552], [4.198, 8.206, 10.442], [10.188, 8.139, 6.439], [0.717, 2.763, 5.052], [7.406, 4.157, 2.698], [8.649, 10.114, 9.747], [0.919, 9.997, 10.564], [9.571, 9.304, 1.799], [8.92, 6.417, 1.878]], "Ti": [[5.973, 6.088, 6.85], [4.258, 0.684, 6.226], [9.891, 2.613, 1.241], [3.174, 5.692, 8.021], [4.078, 8.558, 8.595], [6.416, 9.123, 6.797], [3.245, 2.615, 0.736], [9.27, 5.903, 0.18], [5.749, 8.341, 1.031], [2.808, 9.44, 4.059], [0.051, 6.403, 5.589], [4.774, 3.766, 5.26], [2.117, 5.585, 0.985]]}}, "run_times": ["melt and quench on the learned potential PET-MAD-S 1.6 (with VASP's single points, to correct its pressure), 6 runs (98 to 103 atoms): 3,355 to 3,997 s each on 4 vCPUs (Intel Xeon).", "r²SCAN+rVV10 relaxation in VASP, 6 runs (98 to 103 atoms): 530 to 2,809 s each on 16 vCPUs (AMD EPYC).", "r²SCAN response to a field in VASP, 4 runs (98 to 103 atoms): 1,004 to 3,064 s each on 16 vCPUs (AMD EPYC, Intel Xeon).", "r²SCAN+rVV10 force constants in VASP, 4 runs (98 to 103 atoms): 624 to 1,112 s each on 16 vCPUs (AMD EPYC).", "r²SCAN+rVV10 elastic constants in VASP, 6 runs (98 to 103 atoms): 994 to 2,118 s each on 16 vCPUs (AMD EPYC).", "HSE06 levels in VASP, 4 runs (98 to 103 atoms): 188 to 284 s each on 16 vCPUs (AMD EPYC).", "r²SCAN optical spectrum in VASP, 4 runs (98 to 103 atoms): 661 to 1,071 s each on 16 vCPUs (AMD EPYC, Intel Xeon)."]}